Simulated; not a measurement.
{"formula": "Cs3In2Cl9", "space_group": "R-3c", "property": "relaxed structure and formation energy", "method": {"name": "r²SCAN+rVV10", "program": "dft", "known_error": "On compounds with a large volume per atom in our tests, it missed measured formation enthalpies by 0.06 eV per atom and volumes by 1.7% on average. Its competing phases and elements may have used one too. Put on one zero, their energies agreed within 0.13 meV per atom in nine of ten, but about one magnetic run in fifty ended in another state."}, "notes": ["A learned potential took the relaxation's first steps, and DFT finished it. No distortion of lower symmetry was looked for, except any that an order of spins or orbitals brings, so the crystal may be unstable against one.", "The hull is built from a list of measured and predicted phases of these elements, in the same method. Most of those were relaxed by a learned potential and then loosely by DFT, which in a few left the potential's cell as it was.", "A label such as Cl1 counts that element's sites, in the structure's order.", "The formation energy is relative to bcc Cs, fcc In and Cl₂ molecules.", "Our list of phases has no other structure of this formula, so none was compared.", "The gap of a halide in r²SCAN+rVV10 is typically 25 to 35% too narrow, by our tests."], "structure": {"cell": {"a": 12.637, "c": 18.01}, "sites": [["Cs", "18e", 0.3398, 0, 0.25], ["In", "12c", 0, 0, 0.1505], ["Cl", "18e", 0.8456, 0, 0.25], ["Cl", "36f", 0.0036, 0.1733, 0.4117]], "relaxed_in": "r²SCAN+rVV10", "before_relaxation": {"source": "a measured one from the Crystallography Open Database", "space_group": "R-3c", "cell": {"a": 12.73, "c": 18.24}, "sites": [["Cs", "18e", 0.3399, 0, 0.25], ["In", "12c", 0, 0, 0.151], ["Cl", "18e", 0.8477, 0, 0.25], ["Cl", "36f", 0.0035, 0.1704, 0.4097]]}}, "values": {"formation_energy_eV_per_atom": -1.942, "energy_above_hull_meV_per_atom": 0, "cohesive_energy_eV_per_atom": 3.33, "band_gap_eV": 4.1, "gap_is_direct": true, "least_direct_gap_eV": 4.1, "density_g_per_cm3": 3.79, "volume_Å3_per_atom": 29.65, "magnetic_order": "none", "dimensions_of_bonding": 3, "is_polar": false, "nearest_neighbours_Å": {"In–Cl": 2.44, "Cs–Cl": 3.61}, "neighbours": {"Cs": "12 Cl at 3.61 to 3.73 Å [CsCl₁₂ anticuboctahedron]", "In": "6 Cl (3 at 2.44 and 3 at 2.65 Å) [InCl₆ octahedron, angles 79 to 101°]", "Cl1": "2 In at 2.65 Å (85° apart) and 4 Cs (2 at 3.72 and 2 at 3.73 Å)", "Cl2": "1 In at 2.44 Å and 4 Cs (2 at 3.61, 1 at 3.62 and 1 at 3.68 Å)"}, "shortest_distances_of_other_pairs_Å": {"In–In": 3.58}, "lowest_mixture_of_other_formulas": [{"formula": "Cs3InCl6", "space_group": "Pbcm", "share_of_atoms": 0.714, "formation_energy_eV_per_atom": -2.076, "structure_is_by_analogy": true}, {"formula": "InCl3", "space_group": "C2/m", "share_of_atoms": 0.286, "formation_energy_eV_per_atom": -1.461, "structure_is_by_analogy": true}], "energy_above_that_mixture_meV_per_atom": -42}, "measured": ["Measured at an unlisted temperature: a = 12.730 Å and c = 18.240 Å (Meyer, Zeitschrift für anorganische und allgemeine Chemie 445, 140, 1978; COD 1538391). The relaxed volume is 2.7% smaller. In the measured cell, the relaxed fractional coordinates put every atom within 0.06 Å of its measured place.", "Measured: volume 30.47 Å³/atom (diffraction)."], "notes_on_the_results": {"notes": ["Through its 6 Cl, In shares a face with 1 In. That count leaves out Cs.", "The relaxed crystal is itself among the listed phases, one from the Materials Project, and the Materials Project or the COD lists a sample in its space group.", "No moments survive from a start with parallel spins.", "The band gap is direct, at Γ."]}, "run_times": {"relaxation_and_ground_state": ["r²SCAN+rVV10 single point, 2 runs (28 atoms): 10 s (50 k-points) and 16 s (3×3×3 k-mesh, spin-polarised) on 16 vCPUs (AMD EPYC).", "r²SCAN+rVV10 relaxation (28 atoms, 3×3×3 k-mesh, 6 steps): 18 s on 16 vCPUs (AMD EPYC).", "r²SCAN+rVV10 single point with band energies, 2 runs (28 atoms, 3×3×3 k-mesh): 14 s (bands at 11 k-points) and 16 s (bands at 24 k-points) on 16 vCPUs (AMD EPYC).", "Together these used 20 vCPU-minutes."]}}